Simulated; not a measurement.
{"material": "amorphous SiO₂/largely crystalline HfO₂ with an oxide layer of 50% B and 50% Ca, at 10.9×10¹⁴ cations/cm²", "family": "thinner and thicker dipole layers between amorphous silica and largely crystalline hafnia", "design": {"dopant": "B", "codopant": "Ca", "share": 50, "cations": 12}, "added_cations_1e14_per_cm2": {"B": 5.44, "Ca": 5.44}, "method": "Learned potentials made this structure. NEP89 quenched the two films, and PET-MAD relaxed them, and then, with every mass set to 25 u, melted the middle of the stack at 5000 K, held it at 3200 K for 4.5 ps, cooled it to 1400 K in 9 ps and then to 100 K, and relaxed it. r²SCAN at 500 eV (PAW, Γ point, dipole correction) then relaxed it for up to 12 steps, towards 0.12 eV/Å. Atoms tagged 0 stayed where the potentials put them, and those tagged 2 moved as one body. The undoped stacks' and crystalline oxides' values were calculated beforehand in the DFT code, with the same PAW files. A threshold shift is the vacuum step of a blank, which is the same stack with a layer of HfO₂, less this stack's. The blank's layer has as many cations as this one. What HSE06 adds to the blank is taken from a blank with eight. No cell was tested for whether bonds still join the silica to the hafnia.", "check_against_measurements": "At this dose the method failed its check. With La, Al and Y, mean shifts from the blank were 0.37 V off, where predicting no shift gives 0.29, though the three came out in the measured order. From the stack with no layer, which wasn't the check's zero, they were 0.20 V off. The measured values were interpolated or scaled from other doses, and the other elements and quantities are unchecked at this one. No measured shift was compared for B. No measured shift was compared for Ca.", "limits": "There is no silicon channel, gate metal or fixed charge, and the layer was put at the interface by hand. The potentials have no explicit long-range electrostatics. PET-MAD's energies favour large dipoles more than r²SCAN's do, so it probably exaggerates differences between layers. The slab's free faces can set its gap. The melt's height is fixed by an assumed volume for each oxide, which the added thickness mostly repeats.", "note": "This is one small glass. Its step scatters from glass to glass by 0.6 to 1.2 V, depending on the layer, so only the mean of many is a prediction. A state's shares are as the DFT code divides it among the atoms, and another division would give other shares.", "zero_of_the_shifts": "The blank only adds HfO₂ to HfO₂, which should shift nothing, yet its vacuum step lies 0.41 ± 0.05 V from that of the stack with no layer, for an unknown cause. So the zero of these shifts is unsure by about that much, and those from the blank were mostly more negative than the measured ones.", "threshold_shift_of_all_cells_V": {"mean": -0.853, "standard_error": 0.074, "cells": 128, "mean_from_the_stack_with_no_layer": -0.443}, "r2SCAN": {"vacuum_step_hafnia_less_silica_eV": -0.489, "slab_gap_eV": 3.453, "highest_filled_state_shares": {"Si": 0.05, "O": 0.93, "Hf": 0.0, "Ca": 0.02, "B": 0.01}, "lowest_empty_state_shares": {"Si": 0.0, "O": 0.4, "Hf": 0.6, "Ca": 0.0, "B": 0.0}, "threshold_shift_V": -1.272, "largest_force_left_eV_per_angstrom": 0.081, "dopants": {"B": {"effective_coordination_number": 2.81, "oxygen_bond_angstrom": 1.351, "share_of_its_oxygens_on_Si": 0.12, "share_of_its_oxygens_on_Hf": 0.56}, "Ca": {"effective_coordination_number": 4.78, "oxygen_bond_angstrom": 2.332, "share_of_its_oxygens_on_Si": 0.52, "share_of_its_oxygens_on_Hf": 0.3}}, "Si_O_Si_bridges": 42, "oxygens_on_one_Si": 11, "O_O_bonds": 0}, "structure_from_the_learned_potentials": {"cell_angstrom": [10.5, 10.5, 30.0], "elements": "Si O O Si O O O O O O O O O O Si O O O O Si O Si O Si O O O Si O O Si O Si Si O O O O O Si O O Si Si Si Si Si O O O O O O Si Si O O O Si Si Si Si O O O O O O Si Si O O O O Hf O O Hf Hf O O Hf O O O O O Hf Hf O O Hf Hf O O Hf O O O O O Hf O O O Hf Hf Hf O O Hf O O O Hf O O O O O O O O Hf O Hf Hf Hf Hf O O O O O O O O Hf Hf Hf Hf O O O O Ca O Ca Ca B Ca O O Ca O O O O O Ca B B O B B O O O O O B", "tags": "100111110011010010000000101011011001100100010100000110010011110011111001221221222221111112221121211121212221121212221122112211212111221212221111111111111111111111111111111", "positions_angstrom": [[5.708, 5.499, 10.178], [6.033, 1.217, 6.521], [3.886, 8.082, 8.837], [10.448, 5.695, 11.366], [10.215, 8.9, 14.006], [0.131, 5.438, 9.708], [1.551, 9.739, 11.249], [6.779, 4.311, 10.491], [4.447, 2.524, 8.247], [1.002, 2.716, 5.484], [1.229, 4.902, 11.891], [8.069, 2.561, 12.033], [8.086, 0.843, 8.206], [1.82, 7.528, 10.066], [3.244, 1.565, 8.777], [6.092, 9.52, 8.053], [6.281, 6.356, 13.284], [9.304, 9.105, 8.256], [6.905, 5.936, 6.249], [1.547, 9.244, 6.088], [5.449, 5.414, 8.5], [9.769, 4.477, 8.716], [0.288, 3.91, 7.616], [2.596, 6.413, 6.211], [7.522, 2.081, 14.574], [10.462, 9.365, 5.808], [6.252, 0.735, 12.578], [6.982, 0.121, 7.223], [6.37, 6.944, 10.665], [1.476, 1.578, 12.591], [2.14, 1.703, 6.099], [9.015, 5.026, 11.73], [5.211, 10.135, 12.012], [4.805, 9.402, 9.024], [7.857, 9.764, 6.155], [9.047, 3.382, 9.653], [0.018, 7.286, 11.695], [8.753, 5.523, 8.026], [1.642, 5.239, 5.613], [2.284, 0.667, 11.599], [5.622, 3.816, 6.348], [9.032, 7.354, 6.192], [8.516, 5.862, 6.462], [7.62, 1.425, 13.092], [4.952, 2.414, 6.697], [8.695, 9.135, 13.617], [9.152, 8.893, 6.62], [4.192, 6.049, 6.191], [2.104, 0.169, 5.547], [2.278, 7.878, 5.506], [9.487, 4.816, 5.601], [2.662, 1.702, 10.274], [7.987, 8.331, 12.381], [5.515, 5.344, 6.864], [2.284, 7.912, 8.588], [9.421, 0.188, 10.577], [2.138, 6.531, 7.766], [2.01, 1.713, 7.735], [8.98, 10.398, 9.169], [1.459, 8.129, 11.623], [6.592, 7.476, 12.238], [8.196, 3.802, 11.024], [3.814, 0.082, 8.615], [1.738, 9.137, 7.691], [4.315, 5.193, 10.863], [8.73, 0.266, 13.299], [3.75, 0.264, 12.207], [9.086, 3.857, 15.785], [8.272, 2.475, 15.957], [0.465, 4.179, 6.026], [3.65, 2.209, 5.749], [5.508, 1.5, 18.843], [7.229, 10.066, 24.45], [1.981, 3.055, 24.467], [9.163, 8.273, 20.573], [1.982, 10.06, 24.455], [4.425, 6.552, 24.516], [4.136, 8.388, 20.451], [5.854, 3.055, 22.976], [9.669, 3.059, 24.513], [7.229, 3.062, 24.443], [0.609, 10.06, 22.983], [9.67, 6.562, 24.507], [1.74, 2.441, 15.163], [4.191, 7.978, 16.328], [3.131, 10.366, 19.551], [5.38, 3.132, 20.896], [6.485, 3.318, 18.804], [9.091, 5.002, 20.647], [1.981, 6.562, 24.466], [4.425, 3.05, 24.511], [0.611, 3.061, 22.992], [3.939, 4.663, 20.562], [0.014, 3.034, 20.95], [9.994, 4.81, 22.698], [9.112, 5.425, 16.927], [2.018, 8.308, 22.503], [2.287, 9.798, 14.891], [9.437, 1.343, 16.339], [2.99, 5.31, 14.739], [7.266, 8.309, 22.498], [1.221, 6.58, 18.67], [9.992, 8.311, 22.692], [2.259, 7.952, 19.867], [2.021, 4.812, 22.51], [8.524, 8.31, 24.08], [3.273, 1.302, 24.088], [9.106, 1.319, 20.576], [4.664, 6.507, 21.009], [7.267, 4.818, 22.494], [4.343, 1.27, 20.376], [4.424, 10.052, 24.514], [0.063, 6.499, 20.937], [9.67, 10.06, 24.506], [8.52, 1.31, 24.077], [7.264, 1.311, 22.492], [8.264, 10.083, 20.252], [8.053, 6.637, 20.366], [9.993, 1.313, 22.693], [4.738, 1.303, 22.692], [5.28, 10.038, 20.977], [8.626, 6.874, 15.681], [4.743, 4.806, 22.701], [3.273, 8.302, 24.089], [8.028, 3.129, 20.14], [5.497, 6.426, 17.587], [8.521, 4.81, 24.08], [1.337, 9.618, 19.036], [5.855, 10.056, 22.981], [7.311, 5.201, 17.936], [1.982, 8.353, 17.344], [4.254, 0.378, 16.033], [2.017, 1.315, 22.504], [4.741, 8.304, 22.698], [10.092, 4.852, 18.883], [7.231, 6.561, 24.46], [2.889, 2.731, 20.214], [0.612, 6.561, 22.989], [5.86, 6.556, 22.986], [3.276, 4.803, 24.094], [1.182, 3.3, 19.285], [0.29, 10.169, 20.78], [7.709, 8.955, 14.94], [9.951, 1.694, 18.748], [2.129, 5.033, 19.65], [1.173, 7.629, 15.002], [1.579, 2.775, 17.483], [2.249, 3.615, 13.359], [5.645, 9.873, 17.44], [7.717, 7.878, 15.808], [4.345, 7.019, 14.072], [5.167, 8.102, 18.852], [3.228, 6.454, 17.81], [2.44, 5.049, 9.966], [0.489, 6.153, 16.846], [5.441, 9.812, 10.436], [7.239, 2.49, 17.168], [5.01, 4.747, 18.898], [2.357, 7.687, 12.846], [0.486, 0.644, 14.444], [2.251, 2.929, 16.291], [3.797, 4.771, 15.701], [6.827, 7.877, 16.845], [10.167, 1.071, 17.495], [3.161, 7.655, 17.143], [10.252, 8.161, 18.926], [5.018, 5.354, 15.99], [5.42, 8.663, 12.653], [0.585, 0.101, 17.43], [3.461, 3.618, 16.373], [3.275, 10.332, 15.474]]}, "structure_after_r2SCAN": {"cell_angstrom": [10.5, 10.5, 30.0], "elements": "Si O O Si O O O O O O O O O O Si O O O O Si O Si O Si O O O Si O O Si O Si Si O O O O O Si O O Si Si Si Si Si O O O O O O Si Si O O O Si Si Si Si O O O O O O Si Si O O O O Hf O O Hf Hf O O Hf O O O O O Hf Hf O O Hf Hf O O Hf O O O O O Hf O O O Hf Hf Hf O O Hf O O O Hf O O O O O O O O Hf O Hf Hf Hf Hf O O O O O O O O Hf Hf Hf Hf O O O O Ca O Ca Ca B Ca O O Ca O O O O O Ca B B O B B O O O O O B", "tags": "100111110011010010000000101011011001100100010100000110010011110011111001221221222221111112221121211121212221121212221122112211212111221212221111111111111111111111111111111", "positions_angstrom": [[5.675, 5.485, 10.172], [6.033, 1.217, 6.521], [3.886, 8.082, 8.837], [10.408, 5.704, 11.354], [10.039, 8.878, 14.018], [0.116, 5.441, 9.703], [1.48, 9.742, 11.171], [6.76, 4.31, 10.466], [4.447, 2.524, 8.247], [1.002, 2.716, 5.484], [1.201, 4.933, 11.879], [8.016, 2.534, 11.969], [8.086, 0.843, 8.206], [1.794, 7.519, 10.049], [3.244, 1.565, 8.777], [6.092, 9.52, 8.053], [6.154, 6.331, 13.252], [9.304, 9.105, 8.256], [6.905, 5.936, 6.249], [1.547, 9.244, 6.088], [5.449, 5.414, 8.5], [9.769, 4.477, 8.716], [0.288, 3.91, 7.616], [2.596, 6.413, 6.211], [7.276, 2.113, 14.464], [10.462, 9.365, 5.808], [6.137, 0.748, 12.501], [6.982, 0.121, 7.223], [6.296, 6.942, 10.647], [1.382, 1.565, 12.547], [2.14, 1.703, 6.099], [8.989, 5.01, 11.714], [5.119, 10.116, 11.99], [4.805, 9.402, 9.024], [7.857, 9.764, 6.155], [9.035, 3.378, 9.634], [-0.047, 7.301, 11.652], [8.753, 5.523, 8.026], [1.642, 5.239, 5.613], [2.202, 0.662, 11.562], [5.622, 3.816, 6.348], [9.032, 7.354, 6.192], [8.516, 5.862, 6.462], [7.498, 1.427, 13.021], [4.952, 2.414, 6.697], [8.535, 9.142, 13.605], [9.152, 8.893, 6.62], [4.192, 6.049, 6.191], [2.104, 0.169, 5.547], [2.278, 7.878, 5.506], [9.487, 4.816, 5.601], [2.636, 1.702, 10.262], [7.875, 8.316, 12.36], [5.515, 5.344, 6.864], [2.284, 7.912, 8.588], [9.465, 0.23, 10.556], [2.138, 6.531, 7.766], [2.01, 1.713, 7.735], [8.999, 10.41, 9.163], [1.391, 8.145, 11.57], [6.486, 7.459, 12.225], [8.171, 3.792, 10.995], [3.814, 0.082, 8.615], [1.738, 9.137, 7.691], [4.287, 5.147, 10.849], [8.597, 0.267, 13.256], [3.655, 0.231, 12.174], [8.78, 3.89, 15.703], [7.986, 2.5, 15.862], [0.465, 4.179, 6.026], [3.65, 2.209, 5.749], [5.118, 1.546, 18.687], [6.806, 10.113, 24.307], [1.558, 3.102, 24.324], [8.794, 8.318, 20.421], [1.558, 10.106, 24.312], [4.001, 6.599, 24.373], [3.772, 8.442, 20.312], [5.43, 3.102, 22.833], [9.245, 3.106, 24.37], [6.805, 3.109, 24.3], [0.185, 10.107, 22.84], [9.247, 6.609, 24.364], [1.447, 2.488, 15.077], [3.853, 8.055, 16.209], [2.744, 10.425, 19.434], [5.013, 3.176, 20.745], [6.126, 3.344, 18.66], [8.7, 5.045, 20.496], [1.557, 6.609, 24.323], [4.001, 3.096, 24.368], [0.187, 3.108, 22.849], [3.578, 4.71, 20.412], [-0.374, 3.089, 20.818], [9.57, 4.856, 22.555], [8.796, 5.458, 16.82], [1.594, 8.354, 22.36], [2.113, 9.806, 14.748], [9.15, 1.377, 16.219], [2.655, 5.423, 14.682], [6.842, 8.356, 22.355], [0.883, 6.626, 18.538], [9.568, 8.358, 22.549], [1.897, 8.006, 19.736], [1.597, 4.859, 22.367], [8.1, 8.357, 23.937], [2.85, 1.349, 23.946], [8.751, 1.344, 20.427], [4.306, 6.557, 20.859], [6.844, 4.864, 22.351], [3.971, 1.32, 20.234], [4.0, 10.099, 24.371], [-0.329, 6.545, 20.796], [9.247, 10.107, 24.363], [8.097, 1.357, 23.934], [6.84, 1.357, 22.349], [7.89, 10.129, 20.073], [7.678, 6.692, 20.214], [9.569, 1.36, 22.55], [4.314, 1.35, 22.549], [4.905, 10.093, 20.832], [8.285, 6.892, 15.585], [4.319, 4.853, 22.558], [2.849, 8.349, 23.946], [7.666, 3.156, 19.984], [5.185, 6.476, 17.508], [8.097, 4.856, 23.938], [0.973, 9.662, 18.899], [5.431, 10.102, 22.838], [6.984, 5.23, 17.829], [1.651, 8.401, 17.23], [4.128, 0.42, 15.763], [1.594, 1.361, 22.361], [4.317, 8.35, 22.555], [9.74, 4.899, 18.752], [6.807, 6.608, 24.317], [2.515, 2.786, 20.113], [0.188, 6.607, 22.846], [5.436, 6.603, 22.843], [2.852, 4.85, 23.951], [0.822, 3.353, 19.18], [-0.103, 10.208, 20.647], [7.486, 9.024, 14.883], [9.652, 1.704, 18.619], [1.779, 5.083, 19.517], [1.027, 7.546, 14.889], [1.266, 2.847, 17.385], [2.162, 3.586, 13.33], [5.371, 9.942, 17.32], [7.419, 7.922, 15.72], [4.195, 7.021, 14.019], [4.826, 8.175, 18.729], [2.918, 6.522, 17.705], [2.414, 5.067, 9.962], [0.183, 6.175, 16.715], [5.425, 9.798, 10.433], [6.933, 2.493, 17.056], [4.666, 4.791, 18.762], [2.285, 7.716, 12.792], [0.307, 0.63, 14.407], [1.942, 2.993, 16.202], [3.465, 4.867, 15.631], [6.488, 7.927, 16.72], [9.892, 1.113, 17.36], [2.843, 7.724, 17.041], [9.897, 8.204, 18.782], [4.703, 5.439, 15.889], [5.317, 8.65, 12.638], [0.329, 0.165, 17.26], [3.154, 3.688, 16.265], [3.132, 10.34, 15.268]]}, "run_times": ["melt and quench of 2 cells with the learned potential PET-MAD, 64 runs (171 atoms): 2,069 to 6,524 s each on 4 vCPUs (AMD EPYC, Intel Xeon).", "r²SCAN relaxation, 128 runs (171 atoms): 123 to 849 s each on 16 vCPUs (AMD EPYC, Intel Xeon).", "HSE06 single point, 4 runs (171 atoms): 473 to 707 s each on 16 vCPUs (AMD EPYC)."]}